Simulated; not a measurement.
{"formula": "V3WMo3", "space_group": "P2_1/m", "property": "orbital make-up of the electronic states", "method": {"name": "r²SCAN, with Löwdin's projections of the states", "program": "our DFT code", "known_error": "In our tests on 61 crystals, our DFT code and VASP agreed within 0.05 eV on a centre and 1 point on a share nine times in ten, but another choice of orbitals often changes a share by 10 to 60% of itself, and typically moves a centre by 0.1 eV, or by 0.3 for an early metal's d and 0.7 for a metal's p."}, "notes": ["Our DFT code projects the states on free atoms' orbitals, made orthogonal by Löwdin's method, and our own script averages over energy, so counts and shares are approximate.", "A shell's centre is the mean energy of the middle 80% of its filled states, over all its element's atoms, and its marks are the means around their 10% and 90% points. Its count includes its share of the bonds, so a formally empty shell has one too.", "Energies are from the Fermi level, and states are counted down to −17 eV. A shell may have gaps between its marks, so its centre is a mean and needn't be a level. Weight in a distant band can pull a mark far out, and the centre too.", "Densities of states are of both spins, and are converged to about 5%, except beside narrow peaks and in dips. Those at the Fermi level are averaged over about 0.1 eV, so beside a steep edge they take in its tail.", "The rest of the states lies in shells that aren't named, such as most elements' outer s, or in no orbital, as between the atoms. Most metals' empty p shells aren't projected on, so their neighbours' counts and shares take in part of that weight.", "These states are calculated without spin–orbit coupling, which would split W 5d."], "structure": {"cell": {"a": 6.714, "b": 4.355, "c": 7.526, "beta": 111.92}, "sites": [["V", "2e", 0.0722, 0.25, 0.1079], ["V", "2e", 0.3551, 0.25, 0.5338], ["V", "2e", 0.9269, 0.25, 0.3926], ["W", "2e", 0.7897, 0.25, 0.6775], ["Mo", "2e", 0.2101, 0.25, 0.8177], ["Mo", "2e", 0.4997, 0.25, 0.2543], ["Mo", "2e", 0.6468, 0.25, 0.9643]], "relaxed_in": "r²SCAN", "starting_structure": "a calculated one from the Alexandria database"}, "values": {"filled_shells": {"V 3d": {"electrons_per_atom": 3.9, "centre_eV": -1.58, "lower_mark_eV": -3.6, "upper_mark_eV": -0.4}, "W 5d": {"electrons_per_atom": 5.0, "centre_eV": -2.32, "lower_mark_eV": -4.0, "upper_mark_eV": -0.7}, "Mo 4d": {"electrons_per_atom": 5.3, "centre_eV": -2.48, "lower_mark_eV": -4.2, "upper_mark_eV": -0.7}}, "states_at_the_fermi_level_per_eV_per_atom": 0.57, "mean_states_per_eV_per_atom_in_ranges_from_the_fermi_level": {"−1.5 to 0 eV": 1.27, "−0.3 to 0 eV": 0.78, "0 to 0.3 eV": 0.53, "0 to 1.5 eV": 0.64}, "shares_at_the_fermi_level_percent": {"V 3d": 48, "Mo 4d": 24, "W 5d": 8, "the rest": 20}, "states_at_the_fermi_level_per_eV_per_atom_of_its_element": {"V 3d": 0.63, "W 5d": 0.3, "Mo 4d": 0.32}}, "ground_state": {"method": "r²SCAN", "program": "our DFT code", "energy_above_hull_meV_per_atom": 19, "magnetic_order": "none"}, "notes_on_the_results": {"notes": ["Within 1.5 eV of the Fermi level the density of states, per eV and atom and averaged over about 0.1 eV, is highest (1.50) at −0.85 eV. Within 1.5 eV of the Fermi level it is lowest (0.47) at +0.45 eV."]}, "run_times": {"this_property": ["Our DFT code, r²SCAN single point with density of states (14 atoms, 240 k-points, 1,650-point k-mesh for the density of states): 62 s on 16 vCPUs (AMD EPYC)."]}}